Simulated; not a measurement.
{"formula": "C4H14GaN", "space_group": "Pnma", "property": "spin–orbit splittings at the band edges", "method": {"name": "r²SCAN with spin–orbit coupling", "program": "dft", "known_error": "In our tests on 11 semiconductors with no atom heavier than tellurium, r²SCAN's split-off energies were typically 5% under the measured ones (in Carrier and Wei, arXiv:cond-mat/0403409), while its gaps are usually too narrow, and its spin splittings have had only one test against measurement (Sakano et al., arXiv:1205.3005)."}, "notes": ["The bands, and so the gap, were made self-consistent with spin–orbit coupling, with no atom moved.", "The crystal has an inversion, which with time reversal keeps every level twofold, so no band's spins are split.", "Coordinates of k are in the reciprocal axes of the conventional cell.", "The remaining notes are on the crystal's structure and ground state.", "In a crystal of molecules, the gap in r²SCAN+rVV10 was typically 35 to 45% narrower than by G₀W₀ in our tests."], "values": {"r²SCAN_gap_without_the_coupling_eV": 5.87, "r²SCAN_gap_with_the_coupling_eV": 5.86, "valence_top_at": "near k = (0, 0.33, 0)", "conduction_bottom_at": "near k = (0, 0, 0.33)", "valence_spin_splitting_meV": 0, "valence_spin_splitting_coefficient_α_eV_Å": 0, "conduction_spin_splitting_meV": 0, "conduction_spin_splitting_coefficient_α_eV_Å": 0}, "structure": {"cell": {"a": 15.793, "b": 7.833, "c": 5.8}, "sites": [["N", "4c", 0.1956, 0.25, 0.1006], ["H", "4c", 0.2433, 0.25, 0.592], ["H", "4c", 0.4828, 0.25, 0.5031], ["H", "8d", 0.0196, 0.0868, 0.356], ["H", "8d", 0.0625, 0.1366, 0.8464], ["H", "8d", 0.1008, 0.5248, 0.21], ["H", "8d", 0.124, 0.0883, 0.4674], ["H", "8d", 0.163, 0.5807, 0.7942], ["H", "8d", 0.2057, 0.1464, -0.003], ["Ga", "4c", 0.2884, 0.25, 0.3517], ["C", "4c", 0.0498, 0.25, 0.9502], ["C", "4c", 0.1036, 0.25, 0.1685], ["C", "8d", 0.0865, 0.0901, 0.3095]], "relaxed_in": "r²SCAN+rVV10", "starting_structure": "a measured one from the Crystallography Open Database"}, "ground_state": {"method": "r²SCAN+rVV10", "program": "dft", "energy_above_hull_meV_per_atom": 133, "magnetic_order": "none"}, "notes_on_the_results": {"notes": ["Without the coupling, neither edge is a threefold level that lies clear of the other bands, so no split-off energy is given.", "The remaining notes are on the crystal's structure and ground state.", "Its volume ends 8% smaller than in the measured structure from which it began. The calculation leaves out thermal and zero-point expansion."]}, "run_times": {"this_property": ["r²SCAN single point (80 atoms, 12 k-points): 19 s on 4 vCPUs (AMD EPYC).", "r²SCAN single point (80 atoms, 60 k-points): 15 s on 16 vCPUs (AMD EPYC).", "r²SCAN single point with band energies, 3 runs (80 atoms, 12 k-points): from 13 s (bands at 27 k-points) to 21 s (bands at 37 k-points) on 16 vCPUs (AMD EPYC), summing to 47 s.", "r²SCAN+SOC single point with band energies (80 atoms, 12 k-points, with a search for the band edges over many further k-points): 18 s on 16 vCPUs (AMD EPYC).", "Together these used 23 vCPU-minutes."]}}